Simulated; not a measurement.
{"formula": "LiCl", "space_group": "Fm-3m", "property": "the band gap in LAK, TASK, mTASK or HLE17, semilocal stand-ins for a hybrid", "method": {"name": "a meta-GGA made for gaps, starting from the crystal as relaxed in r²SCAN", "program": "VASP 6.6.1", "settings": {"functional": "HLE17"}, "run_in": "HLE17", "in_general": "Each meta-GGA is self-consistent on the ground state's structure and magnetic order, without spin–orbit coupling. In our tests against measured gaps, mean errors for s–p semiconductors and wide-gap insulators were: TASK +0.1 and −0.5 eV, mTASK +0.4 and +0.5, LAK −0.2 and −2.4, HLE17 −0.3 and −1.7, and r²SCAN −0.6 and −2.5. All were low for oxides with empty d shells, and TASK averaged −0.7 in oxides and fluorides. VASP gives the levels, and our own scripts find the band edges. Any check in GPAW calls Libxc through a wrapper of our own for LAK and HLE17, and makes some of its PAW files afresh.", "caveats": ["HLE17's authors scaled its exchange and correlation empirically, partly to match semiconductors' measured band gaps, and this crystal may have been among those used."]}, "values": {"band_gap_in_HLE17_in_eV": 7.8, "excess_of_the_least_direct_gap_over_the_band_gap_in_HLE17_in_eV": 0}, "structure": {"cell": {"a": 5.113}, "sites": [["Li", "4a", 0, 0, 0], ["Cl", "4b", 0.5, 0.5, 0.5]], "relaxed_in": "r²SCAN", "starting_structure": "a measured one from the Crystallography Open Database"}, "notes_on_the_results": {"notes": ["Band gap in HLE17, by VASP, on the structure that r²SCAN gave: 7.80 eV, direct, at Γ.", "Band gap in r²SCAN itself, by our DFT code in the ground state: 7.29 eV, direct, at Γ."]}, "run_times": {"this_calculation": ["VASP, HLE17 ground state and band-edge search (2 atoms, 7×7×7 k-mesh): 28 s on 16 vCPUs (AMD EPYC)."]}}